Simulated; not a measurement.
{"formula": "Y3Zn2Ga7", "space_group": "Cmmm", "property": "Bader charges", "method": {"name": "r²SCAN, with Bader's analysis of the density", "program": "our DFT code", "known_error": "In our tests on over 100 crystals, our DFT code's and VASP's mean charges of an element differed by 0.01 e in the median, and by about 0.3 e at most, in perchlorates, where our DFT code's match a calculation with all the electrons."}, "notes": ["Sites are numbered by element in the order of the structure's list, and are given only where an element's atoms differ by 0.05 e or more.", "A Bader charge is not an oxidation state: in a salt it's usually smaller, and in an alloy it also counts how the atoms share the space.", "Our own script averages the atoms' charges, and gives any maximum of the density on a bond between two like atoms of a non-metal or metalloid to those atoms.", "Electrons between the atoms, as in an electride, count as an atom's unless the density has a maximum there."], "values": {"mean_charges_e": {"Y": 1.6, "Zn": -0.45, "Ga": -0.56}, "charges_of_unlike_sites_e": {"Y1": 1.5, "Y2": 1.65, "Ga1": -0.44, "Ga2": -0.89, "Ga3": -0.42, "Ga4": -0.41}, "mean_basin_volumes_Å3": {"Y": 16.4, "Zn": 17.6, "Ga": 20.8}}, "structure": {"cell": {"a": 4.165, "b": 26.578, "c": 4.153}, "sites": [["Y", "2a", 0, 0, 0], ["Y", "4j", 0, 0.3156, 0.5], ["Zn", "4i", 0, 0.1365, 0], ["Ga", "2c", 0.5, 0, 0.5], ["Ga", "4i", 0, 0.2267, 0], ["Ga", "4i", 0, 0.4162, 0], ["Ga", "4j", 0, 0.0832, 0.5]], "relaxed_in": "r²SCAN", "starting_structure": "a calculated one from the Alexandria database"}, "ground_state": {"method": "r²SCAN", "program": "our DFT code", "energy_above_hull_meV_per_atom": 63, "magnetic_order": "none"}, "run_times": {"this_property": ["Our DFT code, r²SCAN single point with Bader charges (12 atoms, 480 k-points): 18 s on 16 vCPUs (AMD EPYC)."]}}